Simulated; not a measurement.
{"material": "amorphous Si₃₀Sn₂₇Ga₂₃In₂₀ oxide", "nominal_atomic_percent": {"Ga": 8.26, "In": 7.18, "O": 64.09, "Si": 10.77, "Sn": 9.69}, "how_its_cells_were_made": "The learned potential PET-MAD-S 1.6 cooled 6 melts of about 103 atoms (starting temperature 3600 to 4100 K) at 79 to 91 K/ps, with its pressure corrected to DFT's, to 45% of their starting temperature, and then to 300 K in a few ps. VASP, in r²SCAN+rVV10 without spin, then relaxed each glass's atoms and volume at 0 K. Springs kept the hot anions from pairing. So fast a quench leaves more disorder than a real glass has, and the composition may really crystallise or unmix.", "cell": "Number 6 of 6. One cell's values scatter about the glass's.", "atoms_in_the_cell": {"Ga": 8, "In": 8, "O": 66, "Si": 11, "Sn": 10}, "structure": {"method": "A learned potential's quench, last relaxed in r²SCAN+rVV10 by our DFT code.", "cubic_cell_side_angstrom": 10.852, "positions_angstrom": {"Ga": [[1.64, 6.23, 0.41], [0.17, 7.55, 5.92], [0.91, 1.86, 4.93], [3.84, 5.83, 2.38], [3.68, 8.18, 10.58], [9.3, 0.88, 5.98], [10.69, 10.65, 2.86], [3.94, 0.67, 4.42]], "In": [[8.88, 6.28, 8.83], [2.93, 0.41, 1.53], [10.0, 8.23, 0.53], [5.01, 4.79, 10.23], [6.45, 0.56, 7.58], [10.84, 4.33, 6.78], [1.53, 9.99, 9.24], [7.36, 8.18, 5.67]], "O": [[2.02, 4.25, 7.47], [10.48, 8.93, 9.48], [6.56, 5.87, 9.0], [0.09, 6.35, 7.63], [4.33, 10.27, 3.03], [4.27, 5.64, 4.13], [8.54, 4.42, 10.02], [0.93, 3.18, 3.42], [6.84, 1.54, 2.58], [5.67, 8.0, 2.3], [10.58, 0.4, 4.6], [8.78, 1.85, 10.12], [1.98, 4.91, 10.0], [2.02, 5.34, 2.38], [9.28, 7.15, 5.2], [4.12, 6.2, 8.73], [0.83, 7.73, 4.18], [3.66, 6.59, 0.64], [8.9, 4.75, 7.41], [10.41, 5.36, 2.76], [6.06, 3.76, 3.77], [8.1, 7.83, 10.32], [2.29, 7.19, 6.55], [8.17, 7.8, 7.59], [0.02, 2.91, 8.84], [4.15, 3.15, 9.27], [5.83, 4.65, 6.19], [3.19, 9.82, 7.81], [7.19, 2.64, 8.21], [2.14, 1.16, 7.9], [5.49, 8.21, 9.74], [0.09, 3.46, 0.85], [6.8, 9.8, 0.68], [3.71, 1.9, 3.03], [8.59, 7.24, 2.09], [1.05, 7.68, 1.47], [5.48, 7.83, 7.13], [5.01, 0.65, 9.01], [7.44, 10.02, 8.99], [2.6, 1.64, 5.48], [4.79, 1.3, 0.67], [2.08, 7.65, 9.66], [5.0, 8.5, 4.84], [2.81, 10.15, 5.44], [8.05, 4.49, 2.19], [3.21, 7.85, 2.97], [9.68, 0.69, 7.91], [8.0, 10.37, 6.5], [7.74, 1.96, 5.52], [0.93, 1.11, 1.92], [6.81, 6.33, 4.43], [4.62, 4.39, 1.41], [7.52, 9.51, 4.12], [6.41, 3.18, 10.71], [10.43, 6.22, 10.71], [0.85, 5.2, 5.05], [8.65, 4.25, 4.78], [9.57, 2.01, 2.68], [4.71, 0.66, 6.26], [2.97, 9.79, 0.04], [10.46, 2.46, 6.02], [2.68, 1.62, 10.42], [1.54, 9.84, 2.77], [9.47, 9.77, 1.87], [0.28, 0.56, 10.09], [10.79, 9.18, 6.75]], "Si": [[6.98, 9.01, 10.16], [4.61, 8.69, 3.28], [10.15, 1.5, 9.27], [0.94, 4.89, 3.51], [7.7, 3.01, 9.77], [0.14, 2.48, 2.1], [3.04, 0.41, 6.76], [4.31, 1.65, 10.01], [1.61, 8.24, 2.92], [5.52, 7.0, 8.51], [5.69, 5.12, 4.62]], "Sn": [[7.53, 8.97, 2.3], [3.68, 8.52, 6.31], [9.5, 4.82, 0.89], [9.25, 9.47, 7.98], [7.96, 2.81, 3.52], [2.02, 2.97, 9.04], [7.54, 3.74, 6.51], [8.7, 6.01, 3.7], [2.06, 6.14, 8.27], [5.32, 2.65, 2.06]]}}, "density": {"method": "The volume that VASP's r²SCAN+rVV10 gave after the learned potential's quench.", "known_error": "It was 4% from the measured density (root mean square) in 45 oxide glasses and dense films.", "g_per_cm3": 5.23}, "thermal_conductivity": {"method": "Calculated by the harmonic theory of Allen and Feldman, in r²SCAN+rVV10 without spin, by our plane-wave PAW DFT code. That relaxed the cell's atoms again at its volume, to 0.003 eV/Å, and found its force constants by perturbation theory, at 500 eV and Γ. They were interpolated to 4×4×4 wavevectors, with the long-ranged forces of the Born charges. A mode's diffusivity sums its couplings to the others by the heat flux, and we gave that sum's delta function a Gaussian's standard deviation of 1.2 meV, which is four spacings of the lower half of the modes. The modes have Bose–Einstein statistics, and the structure is frozen at every temperature. Anharmonicity, the long free paths of sound waves, any electrons' heat and a film's interfaces are left out.", "known_error": "It usually reads low, and it failed its check on films. For about 55 bulk oxide glasses at room temperature, it gave a median 0.8 of the measured value, and 0.65 to 1.1 for eight in ten. About a quarter of those were measured as diffusivities, which we multiplied by our own heat capacities. For 19 oxide and nitride films the median was 0.8 too, but that range was 0.5 to 1.6, and it predicted the changes between one laboratory's films no better than assuming none. In–Zn and In–Ga–Zn oxides read 0.45 to 0.75, and no oxide of Hf or Zr could be checked. Other temperatures are nearly unchecked, and the cold values can be much lower still, as Si₃N₄'s was at 100 K.", "at_300_k_w_per_m_k": 0.664, "along_x_y_and_z_at_300_k_w_per_m_k": [0.637, 0.649, 0.705], "by_temperature_w_per_m_k": {"100 K": 0.378, "150 K": 0.495, "200 K": 0.572, "250 K": 0.626, "300 K": 0.664, "400 K": 0.711, "500 K": 0.739, "600 K": 0.755}}, "dielectric_response": {"method": "Perturbation theory in r²SCAN+rVV10 by our DFT code, on a shifted 2×2×2 mesh, with the ions' part from the harmonic modes at Γ. One soft mode can dominate that part in a cell.", "known_error": "These weren't themselves checked against measurements. In 356 oxide cells both constants were a median 2% above those of a method in VASP, whose static constant erred by about 25% against measured oxides. That one was 1.6 to 1.8 times too high for five of nine films with much La or Zr, and only 0.4 to 0.6 of the four highest measured constants, those of Nb₂O₅, SrTa₂O₆, LaLuO₃ and a bismuth borate.", "electronic_dielectric_constant": 3.54, "static_dielectric_constant": 12.8, "mean_born_charges_e": {"Ga": 3.07, "In": 3.41, "O": -1.92, "Si": 3.29, "Sn": 3.84}}, "run_times": ["r²SCAN+rVV10 relaxation, perturbation theory with a field and Allen–Feldman sums in our DFT code (103 atoms): 632 s on 16 vCPUs (AMD EPYC)."]}